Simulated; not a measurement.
{"formula": "Ca3Cu4Zn2", "space_group": "C2/m", "property": "orbital make-up of the electronic states", "method": {"name": "r²SCAN, with Löwdin's projections of the states", "program": "our DFT code", "known_error": "In our tests on 61 crystals, our DFT code and VASP agreed within 0.05 eV on a centre and 1 point on a share nine times in ten, but another choice of orbitals often changes a share by 10 to 60% of itself, and typically moves a centre by 0.1 eV, or by 0.3 for an early metal's d and 0.7 for a metal's p."}, "notes": ["Our DFT code projects the states on free atoms' orbitals, made orthogonal by Löwdin's method, and our own script averages over energy, so counts and shares are approximate.", "A shell's centre is the mean energy of the middle 80% of its filled states, over all its element's atoms, and its marks are the means around their 10% and 90% points. Its count includes its share of the bonds, so a formally empty shell has one too.", "In our tests against measurement (in arXiv:1505.05245 and arXiv:2007.11150), r²SCAN put the d states of Zn and Cd 1.6 to 3.2 eV too high.", "Energies are from the Fermi level, and states are counted down to −12 eV, or −17 for Zn 3d. A shell may have gaps between its marks, so its centre is a mean and needn't be a level. Weight in a distant band can pull a mark far out, and the centre too.", "Densities of states are of both spins, and are converged to about 5%, except beside narrow peaks and in dips. Those at the Fermi level are averaged over about 0.1 eV, so beside a steep edge they take in its tail.", "The empty d shell of Ca is projected on for the shares, and not for the counts.", "The d shell of Ca is wide enough to take in part of the neighbours' states, so its weight at the Fermi level can be too high."], "caution": "Some of these results are doubtful; see the notes after them.", "structure": {"cell": {"a": 10.496, "b": 4.274, "c": 8.33, "beta": 108.91}, "sites": [["Ca", "2a", 0, 0, 0], ["Ca", "4i", 0.3649, 0, 0.3069], ["Cu", "4i", 0.093, 0, 0.4287], ["Cu", "4i", 0.2714, 0, 0.9363], ["Zn", "4i", 0.3351, 0, 0.6715]], "relaxed_in": "r²SCAN", "starting_structure": "a calculated one from the Alexandria database"}, "values": {"filled_shells": {"Cu 3d": {"electrons_per_atom": 9.9, "centre_eV": -3.03, "lower_mark_eV": -3.6, "upper_mark_eV": -2.5}, "Zn 3d": {"electrons_per_atom": 10.0, "centre_eV": -7.43, "lower_mark_eV": -7.5, "upper_mark_eV": -7.3}}, "states_at_the_fermi_level_per_eV_per_atom": 0.48, "mean_states_per_eV_per_atom_in_ranges_from_the_fermi_level": {"−1.5 to 0 eV": 0.36, "−0.3 to 0 eV": 0.44, "0 to 0.3 eV": 0.51, "0 to 1.5 eV": 0.57}, "shares_at_the_fermi_level_percent": {"Ca 3d": 31, "Cu 3d": 6, "the rest": 62}, "states_at_the_fermi_level_per_eV_per_atom_of_its_element": {"Ca 3d": 0.45, "Cu 3d": 0.064, "Zn 3d": 0.006}}, "ground_state": {"method": "r²SCAN", "program": "our DFT code", "energy_above_hull_meV_per_atom": 43, "magnetic_order": "none"}, "notes_on_the_results": {"notes": ["Within 1.5 eV of the Fermi level the density of states, per eV and atom and averaged over about 0.1 eV, is highest (0.71) at +0.70 eV. Within 1.5 eV of the Fermi level it is lowest (0.31) at −1.20 eV.", "The rest of the states lies in shells that aren't named, such as most elements' outer s, or in no orbital, as between the atoms. At the Fermi level it is so large that the named shells are a poor description. Most metals' empty p shells aren't projected on, so their neighbours' counts and shares take in part of that weight.", "The remaining notes are on the crystal's structure and ground state.", "The crystal lies 43 meV per atom above another structure of this formula, one from OQMD in space group C2/m too but with its atoms arranged differently."]}, "run_times": {"this_property": ["Our DFT code, r²SCAN single point with density of states, 2 runs (9 atoms, 405 k-points, 2,601-point k-mesh for the density of states): 39 to 57 s each on 16 vCPUs (AMD EPYC).", "Of these, the runs added for the analysis of the shells (methods run: r²SCAN) used 15 vCPU-minutes.", "Of these, the runs added for the analysis of the Fermi level (methods run: r²SCAN) used 10 vCPU-minutes.", "A calculation may also rest on runs that weren't added for it."]}}